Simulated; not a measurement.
{"formula": "YCuSe2", "space_group": "P2/m", "property": "point defect", "of": {"defect": "interstitial Cu"}, "method": {"name": "DD-RSH-CAM supercell at one k-point, with the atoms held where r²SCAN left them after a search in PBEsol, and corrected for its size", "program": "VASP 6.6.1, with our DFT code for the band gap and the permittivities, and pydefect 0.10.1 for the correction"}, "notes": ["Charges from +3 to −1 were calculated, in a supercell of 48 atoms whose images lie 9.5 Å apart. There, at one mean-value k-point, away from Γ, VASP relaxed eleven defect structures with PBEsol, and then, with r²SCAN, the best at each charge that the defect held. A relaxation stops, often at its first step in the second functional, once it is predicted to gain under 4 meV more in the first or 8 meV in the second, and that gain is counted. One that runs out of steps may have up to 50 meV left. The size correction (after Kumagai and Oba) uses a static permittivity of 11.6 to 17.1 by axis.", "VASP then ran DD-RSH-CAM on two of the defect's structures and on the perfect cell, with the atoms held. Those are the states that were stable in r²SCAN or might become so, with any other spin that lay lowest in PBEsol but that neither of the two could hold, and the hybrid hasn't tested any other charge. The valence-band top is the perfect cell's highest level, moved by r²SCAN's step from its k-point to the true top, and the gap of 1.9 eV is DD-RSH-CAM's by our DFT code. DD-RSH-CAM's share of exact exchange falls from 100% at short range to 12% at long range, which is the inverse of the crystal's electronic permittivity, and is half way between at 0.4 Å. In our tests DD-RSH-CAM gives Cu₂O its measured gap, but makes those of CuCl, CuBr and CuI 0.5 to 0.8 eV too wide.", "Where Cu has a partly filled d or f shell, its levels are less sure, since its structures and spins come from semilocal functionals, and a hybrid too can misplace such a shell.", "Only its likeliest places were calculated, so a lower one may have been missed. Only the nearest neighbours are listed, so longer bonds may be left out.", "A shallow level's depth isn't the hybrid's own, since the model takes its mass and permittivity from the study in r²SCAN.", "The remaining notes are on the crystal's structure and ground state.", "r²SCAN puts Cu's and Ag's filled d levels too high, so such a compound's gap is typically 0.6 to 1.1 eV too narrow, and can close."], "caution": "Some of these results are doubtful; see the notes after them.", "structure": {"cell": {"a": 6.448, "b": 4.07, "c": 7.048, "beta": 91.22}, "sites": [["Y", "1a", 0, 0, 0], ["Y", "1f", 0, 0.5, 0.5], ["Cu", "2m", 0.3663, 0, 0.3397], ["Se", "2m", 0.2532, 0, 0.6718], ["Se", "2n", 0.2557, 0.5, 0.1711]], "relaxed_in": "r²SCAN", "starting_structure": "a calculated one from the Alexandria database"}, "values": {"host_band_gap_eV": 1.88, "stable_charges": [1, 0], "transition_levels": [{"charges": "+1/0", "above_valence_band_eV": 1.86, "below_conduction_band_eV": 0.02, "kind": "shallow donor"}]}, "ground_state": {"method": "r²SCAN", "program": "our DFT code", "energy_above_hull_meV_per_atom": 7, "magnetic_order": "none"}, "notes_on_the_results": {"notes": ["As the Fermi level rises through the gap, the defect's charge goes from +1 to 0. (+1/0) is shallow: no deeper state of its electron was found, and a hydrogen-like model with a calculated band mass of 0.39 free-electron masses binds it by roughly 0.024 eV. No negative state was found to be stable in the gap.", "Counting from the valence-band top, the study from r²SCAN's energies, in HSE06's gap of 1.6 eV, has (+1/0) shallow, about 0.024 eV from the conduction-band bottom by a hydrogen-like model.", "At a charge of +1, it has 4 Se at 2.43 to 2.51 Å.", "In DD-RSH-CAM some of the charge is in a band at a charge of 0, so that state is left out.", "These further numbers aren't settled. A state at a charge of 0 isn't counted, since some of the charge is in a band. If it is counted, then by DD-RSH-CAM's own states, at +1 and 0, (+1/0) lies 0.18 eV inside the conduction band. The energy of so spread an electron depends on the cell. At its one k-point, the perfect crystal's lowest empty level lies 0.53 eV above the conduction-band bottom, and the electron gains up to 0.21 eV by exchange with itself.", "Another form of this crystal is 4 meV per atom lower, so this one may be unstable to a distortion that this supercell can't hold."], "on_the_method": {"known_error": "This sort of defect wasn't checked systematically, but donors' levels deeper than 0.1 eV were 0.4 eV from measured ones on average, and anion vacancies' 0.2 eV."}}, "run_times": {"this_property": ["Our DFT code, r²SCAN DFPT permittivity and Born charges with their ground state (8 atoms, 128 k-points, 432-point k-mesh for the density and further k-points of its own for the field's response): 77 s on 16 vCPUs (Intel Xeon).", "Our DFT code, RPA@r²SCAN dielectric matrix at one q-point with its ground state (8 atoms, 2 k-points, 771 empty bands, 150 eV screening cutoff): 9 s on 16 vCPUs (Intel Xeon).", "Our DFT code, DD-RSH-CAM single point (8 atoms, 105 k-points): 92 s on 16 vCPUs (Intel Xeon).", "Our DFT code, DD-RSH-CAM's screened stand-in single point with band energies (8 atoms, 105 k-points, bands at 3 k-points): 3.6 min on 16 vCPUs (Intel Xeon).", "Our DFT code, r²SCAN single point (8 atoms, 48 k-points): 9 s on 4 vCPUs (Intel Xeon).", "Our DFT code, HSE06 single point with band energies (8 atoms, 105 k-points, bands at 3 k-points): 3.4 min on 16 vCPUs (Intel Xeon).", "Our DFT code, r²SCAN single point with band energies (8 atoms, 96 k-points, bands at 4 k-points): 24 s on 4 vCPUs (Intel Xeon).", "Our DFT code, r²SCAN DFPT Γ-point phonons, permittivity and Born charges with their ground state (8 atoms, 128 k-points, 432-point k-mesh for the density and further k-points of its own for the field's response): 4.1 min on 16 vCPUs (Intel Xeon).", "pydefect, finite-size charge corrections, 13 runs: 2 to 3 s each on 4 vCPUs (AMD EPYC), summing to 33 s.", "Its runs, timed or not, include those on the perfect crystal, and the semilocal search for the defect's structures."]}}